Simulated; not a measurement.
{"film": "amorphous In–Ga–Zn oxide (In:Ga:Zn = 1:3:6)", "defect": "one H in an oxygen vacancy", "method": "Plane-wave PAW DFT in VASP 6.6.1, with the potentials In_d, Ga_d_GW, Zn, O and H, at 450 eV, in a periodic amorphous cell of about 72 metal atoms, made self-consistent at the one k-point (¼, ¼, ¼). Each run begins with a rough one in PBEsol, which in a charged cell gives a BRMIX warning, as it starts from neutral atoms. Every run is a single point at a structure that r²SCAN relaxed in our DFT code, in a cell that a learned potential had quenched. A defect's structure is a minimum from a search about one site. It needn't be the lowest there, nor its charge the stable one. The cell has one defect for about 100 O, and a uniform background cancels any charge. Its O are matched to the perfect film's by the least movement, which also names any vacant site, and a distance from the defect is from the nearest of that site and its H. r²SCAN and LAK are meta-GGAs, and HSE06 is a screened hybrid. A quadrupole coupling, as NMR sees it, is C_Q = eQV_zz/h, where V_zz is the largest principal value in size of the electric field gradient at the nucleus, with the atoms at rest and no spin. η is that tensor's asymmetry, from 0 to 1, and near 1 the sign of C_Q means little. Q is 2.85783 for ²H, −25.58 for ¹⁷O, 772 for ¹¹⁵In, 107 for ⁷¹Ga and 122 for ⁶⁷Zn, in mb (Pyykkö, Mol. Phys. 116, 1328, 2018), the last good to 8%. The cores are frozen, so their polarisation is left out. The atoms described are any H, any hydroxyl's O, the nearest metal to any H on metal and, where electrons are trapped, the nearby metal or pair of metals whose spheres gain most s electrons in r²SCAN. Beside an H, those must also match the metals that hold the electrons in our DFT code. If that leaves no O or no metal, the most changed one is added, which is that within 4 Å whose 1s level the defect moves most, up or down. In, Ga and Zn count as bonded to O within 2.65, 2.35 and 2.5 Å, and to H within 2.45, 2.2 and 2.25, and H to O within 1.3.", "film's_making": "The film is modelled by 8 cubic, periodic and stoichiometric cells of 154 atoms, with no surface and no hydrogen of their own. A learned potential cooled each from a melt, at 10 K/ps from 1,900 to 700 K, at no pressure. r²SCAN relaxed the cells to zero pressure, though a cube keeps a shear stress of about 1 GPa, and aged them: it put a vacancy (neutral, and +2) or a proton at each O, or a hydride beside each metal atom, relaxed, undid that and relaxed again, and kept any form that was over 0.04 eV lower with no O–O or metal–metal bond. A wider search can still find lower ones. A sputtered or ALD film isn't made so, and its structure may differ.", "known_errors": "Against PySCF's r²SCAN with all electrons in 11 small molecules, the gradients at In, Ga and Zn were on average 10 to 12% too small with the usual potentials, and 2 to 4% with semicore ones, which free the next s and p shells. With either they were about 4% too small at O, and 3% too large at H. In four cells of amorphous InGaZnO₄, semicore potentials raised In's by 10%, Ga's by 9% and Zn's by 4%. No value here is corrected for that. In five defects' cells with the usual potentials, a cutoff of 600 eV or four k-points moved an element's in r²SCAN by under 1% on average. No larger cell was tried, and no second code has repeated a film.", "lab_check": "Against seven measured couplings of Zn, Ga and O in crystalline oxides and hydroxides, r²SCAN's median miss was 20%, which misses our bar of 15%, LAK's 20% and HSE06's 18%. r²SCAN's were 20 to 26% too small at three Ga, 43% at the one Zn, and up to 17% too large at three O. With semicore potentials, which we tried afterwards, its median miss was 18%. We found none at In or H, or in a film.", "series": "Quadrupole couplings: single H atoms in oxygen vacancies in amorphous In–Ga–Zn oxide (In:Ga:Zn = 1:3:6)", "cell": {"name": "cell 5, site 132", "atoms_with_no_defect": "In7 Ga21 Zn42 O84", "side_Å": 12.36, "film's_density_g/cm³": 5.44}, "charge": "−1", "hydrogen_is": "H on metal", "metals_about_the_vacant_site_in_the_perfect_film": "InGaZn2", "atoms_within_4_Å_of_the_defect_or_described_below,_by_their_numbers_in_this_cell,_xyz_in_Å": "the vacant site: 0.47 -1.15 0.01; H 153: 0.00 0.00 0.00; Zn 63: 0.48 -1.42 1.62; Ga 26: -1.56 -0.45 -0.22; Zn 48: 1.48 -2.53 -0.42; In 6: 0.98 0.35 -1.64; O 148: -1.53 -0.68 1.70; O 98: 0.20 2.30 -0.62; O 82: -0.98 -0.28 -2.30; Zn 68: -0.80 -3.40 0.27; O 116: 1.98 -1.68 -2.13; O 81: 2.60 0.76 -0.32; O 75: 0.92 0.43 2.56; O 109: -2.09 -2.18 -0.60; O 76: -2.65 1.07 -0.40; Ga 12: -1.51 2.50 -0.04; Zn 41: -1.00 0.98 2.60; Zn 65: 2.29 1.37 1.51; O 114: 0.58 -4.27 -0.95; O 96: 0.62 -2.27 3.41; O 85: -1.85 2.54 1.81; O 137: 3.19 -2.20 2.17; Zn 62: -1.96 -1.90 -2.69; O 117: 3.25 -3.70 -0.36; Ga 21: 1.51 3.58 -0.42; O 150: 1.28 0.79 -3.63", "about_this_form": ["A wider search in r²SCAN has since found a lower form at this site and charge.", "In r²SCAN this form's highest filled level lies over the conduction edge or within 0.3 eV of it, so in a larger cell the band may take its electrons.", "Its H is bonded as at charge +1, and metals nearby trap the two further electrons. Except in Ga-rich films with no In, such forms nearly always lie over their site's form at +1 in HSE06, even with the Fermi level at the conduction edge."], "nuclei": [{"nucleus": "²H of atom 153", "is": "an H on metal", "neighbours_(and_how_many_O_each_metal_has)": "Ga at 1.63 Å (4 O), In at 1.94 Å (5 O), Zn at 2.20 Å (3 O); nearest O at 2.39 and 2.39 Å", "C_Q_MHz": {"r²SCAN": 0.057, "LAK": 0.059, "HSE06": 0.058}, "η": {"r²SCAN": 0.68, "LAK": 0.67, "HSE06": 0.68}}, {"nucleus": "¹⁷O of atom 114", "is": "the most changed O within 4 Å", "neighbours_(and_how_many_O_each_metal_has)": "Zn at 1.93 Å (4 O), Zn at 2.03 Å (3 O), Zn at 2.03 Å (4 O), Zn at 2.08 Å (5 O)", "from_the_defect_Å": 3.26, "in_the_perfect_film": "Zn at 1.95 Å (4 O), Zn at 1.97 Å (4 O), Zn at 1.98 Å (4 O), Zn at 2.09 Å (5 O)", "moved_from_there_Å": 0.13, "in_the_perfect_film_in_r²SCAN": {"C_Q_MHz": 1.77, "η": 0.63}, "C_Q_MHz": {"r²SCAN": 3.21, "LAK": 3.09, "HSE06": 3.18}, "η": {"r²SCAN": 0.54, "LAK": 0.53, "HSE06": 0.57}}, {"nucleus": "⁷¹Ga of atom 26", "is": "the nearest metal to an H on metal", "neighbours": "O at 1.86, 1.88, 1.93 and 2.17 Å; H at 1.63 Å; nearest metal Zn at 2.89 Å", "from_the_defect_Å": 1.63, "in_the_perfect_film": "O at 1.85, 1.92, 1.92, 2.02 and 2.03 Å; nearest metal Zn at 2.83 Å", "moved_from_there_Å": 0.19, "in_the_perfect_film_in_r²SCAN": {"C_Q_MHz": 15.4, "η": 0.32}, "C_Q_MHz": {"r²SCAN": -11.9, "LAK": -12.0, "HSE06": -12.3}, "η": {"r²SCAN": 0.63, "LAK": 0.63, "HSE06": 0.62}}, {"nucleus": "⁶⁷Zn of atom 48", "is": "a metal with a share of the trapped electrons", "neighbours": "O at 1.97, 2.03 and 2.12 Å; nearest metal Zn at 2.53 Å", "from_the_defect_Å": 1.76, "in_the_perfect_film": "O at 1.92, 1.95, 1.97 and 2.02 Å; nearest metal Zn at 2.96 Å", "moved_from_there_Å": 0.44, "s_electrons_gained_in_r²SCAN": 0.1, "in_the_perfect_film_in_r²SCAN": {"C_Q_MHz": 23.7, "η": 0.28}, "C_Q_MHz": {"r²SCAN": 20.1, "LAK": 20.8, "HSE06": 21.2}, "η": {"r²SCAN": 0.96, "LAK": 0.99, "HSE06": 1.0}}, {"nucleus": "⁶⁷Zn of atom 63", "is": "a metal with a share of the trapped electrons", "neighbours": "O at 1.99, 2.13 and 2.15 Å; H at 2.20 Å; nearest metal Zn at 2.53 Å", "from_the_defect_Å": 1.63, "in_the_perfect_film": "O at 1.90, 1.92, 1.99 and 2.08 Å; nearest metal Zn at 2.83 Å", "moved_from_there_Å": 0.43, "s_electrons_gained_in_r²SCAN": 0.07, "in_the_perfect_film_in_r²SCAN": {"C_Q_MHz": -22.7, "η": 0.83}, "C_Q_MHz": {"r²SCAN": 21.8, "LAK": 22.5, "HSE06": 22.6}, "η": {"r²SCAN": 0.89, "LAK": 0.92, "HSE06": 0.95}}], "other_atoms_within_4_Å": {"columns": "the atom (and its neighbours), its distance from the defect in Å, C_Q in MHz in the perfect film in r²SCAN, the same here in r²SCAN, LAK and HSE06, and η here in r²SCAN", "rows": ["In 6 (5 O and 1 H, was 6 O) 1.94 273 275 274 289 0.54", "O 148 (GaZn3) 2.39 2.51 1.41 1.31 1.50 0.57", "O 98 (InGa2) 2.39 4.83 5.19 4.82 5.41 0.48", "O 82 (InGaZn2) 2.51 4.17 2.83 2.62 2.96 0.54", "Zn 68 (4 O) 2.60 31.7 18.2 18.0 18.0 0.57", "O 116 (InGaZn, was InGaZn2) 2.67 4.81 -5.47 -5.19 -5.67 0.75", "O 81 (InGaZn) 2.73 5.27 5.65 5.36 5.76 0.16", "O 75 (GaZn3) 2.76 -2.92 -3.19 -3.08 -3.32 0.39", "O 109 (GaZn3) 2.83 3.11 3.21 3.05 3.31 0.53", "O 76 (Ga2Zn) 2.88 5.14 4.75 4.48 4.92 0.59", "Ga 12 (4 O) 2.92 -12.9 -13.7 -13.6 -14.2 0.95", "Zn 41 (4 O) 2.95 19.9 18.8 19.2 19.2 0.22", "Zn 65 (4 O) 3.07 10.8 14.0 14.2 14.2 0.57", "O 96 (InGaZn) 3.58 3.38 2.82 2.67 2.98 0.47", "O 85 (GaZn3) 3.62 1.82 1.79 1.60 1.90 0.81", "O 137 (Ga3) 3.63 3.71 4.70 4.49 4.88 0.73", "Zn 62 (4 O) 3.71 22.5 21.6 22.0 22.3 0.88", "O 117 (Ga2Zn2) 3.79 3.64 4.31 4.16 4.43 0.47", "Ga 21 (4 O) 3.90 11.7 -7.8 -7.9 -8.2 0.74", "O 150 (In2Zn, was In2Zn2) 3.93 3.94 4.45 4.08 4.71 0.82"]}, "run_times": ["r²SCAN ground state, with core levels and field gradients, in VASP, 2 runs (154 atoms): 364 to 549 s each on 16 vCPUs (AMD EPYC, Intel Xeon).", "LAK ground state, with core levels and field gradients, in VASP (154 atoms): 664 s on 16 vCPUs (AMD EPYC).", "HSE06 ground state, with core levels and field gradients, in VASP (154 atoms): 2,245 s on 16 vCPUs (Intel Xeon)."]}